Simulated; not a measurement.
{"formula": "Tl2CuCdBr5", "space_group": "Cmc2_1", "property": "orbital make-up of the electronic states", "method": {"name": "r²SCAN+rVV10, with Löwdin's projections of the states", "program": "our DFT code", "known_error": "In our tests on 61 crystals, our DFT code and VASP agreed within 0.05 eV on a centre and 1 point on a share nine times in ten, but another choice of orbitals often changes a share by 10 to 60% of itself, and typically moves a centre by 0.1 eV, or by 0.3 for an early metal's d and 0.7 for a metal's p."}, "notes": ["Our DFT code projects the states on free atoms' orbitals, made orthogonal by Löwdin's method, and our own script averages over energy, so counts and shares are approximate.", "A shell's centre is the mean energy of the middle 80% of its filled states, over all its element's atoms, and its marks are the means around their 10% and 90% points. Its count includes its share of the bonds, so a formally empty shell has one too.", "In our tests against measurement (in arXiv:1505.05245 and arXiv:2007.11150), r²SCAN put the d states of Zn and Cd 1.6 to 3.2 eV too high.", "Energies are from the valence-band top, and states are counted down to −12 eV, or −17 for Tl 6s, Tl 6p, Cd 4d and Br 4p. A shell may have gaps between its marks, so its centre is a mean and needn't be a level. Weight in a distant band can pull a mark far out, and the centre too.", "The shares of the highest filled and the lowest empty state are means over any states that are degenerate with them. Those within 0.3 eV can differ, since a flatter band nearby can outweigh that state.", "These states are calculated without spin–orbit coupling, which would split Br 4p and Tl 6p.", "The remaining notes are on the crystal's structure and ground state.", "r²SCAN binds monovalent Cu in halides too weakly against divalent Cu and the metal, by 0.3 to 0.5 eV for each Cu atom in our tests against measurement. So it makes the real CuCl, CuBr and CuI unstable, and halides with less Cu too stable.", "r²SCAN+rVV10 puts Cu's and Ag's filled d levels too high, so such a compound's gap is typically 1 to 2 eV too narrow, and can close."], "caution": "Some of these results are doubtful; see the notes after them.", "values": {"filled_shells": {"Tl 6s": {"electrons_per_atom": 2.0, "centre_eV": -4.7, "lower_mark_eV": -6.3, "upper_mark_eV": -1.7}, "Tl 6p": {"electrons_per_atom": 0.9, "centre_eV": null, "lower_mark_eV": null, "upper_mark_eV": -2.3}, "Cu 3d": {"electrons_per_atom": 9.9, "centre_eV": -0.82, "lower_mark_eV": -2.7, "upper_mark_eV": -0.3}, "Cd 4d": {"electrons_per_atom": 10.0, "centre_eV": -9.04, "lower_mark_eV": -9.2, "upper_mark_eV": -9.0}, "Br 4p": {"electrons_per_atom": 5.5, "centre_eV": -3.43, "lower_mark_eV": -5.3, "upper_mark_eV": -1.9}}, "shares_within_0.3_eV_of_the_valence_band_top_percent": {"Cu 3d": 74, "Br 4p": 24, "the rest": 2}, "shares_within_0.3_eV_of_the_conduction_band_bottom_percent": {"Tl 6p": 32, "Br 4p": 17, "Cu 3d": 1, "Tl 6s": 1, "the rest": 49}, "shares_of_the_highest_filled_state_percent": {"Cu 3d": 72, "Br 4p": 27, "the rest": 1}, "shares_of_the_lowest_empty_state_percent": {"Tl 6p": 31, "Br 4p": 17, "Cu 3d": 1, "the rest": 51}}, "structure": {"cell": {"a": 4.14, "b": 18.538, "c": 13.565}, "sites": [["Tl", "4a", 0, 0.1195, 0], ["Tl", "4a", 0, 0.1249, 0.3656], ["Cu", "4a", 0, 0.45, 0.279], ["Cd", "4a", 0, 0.1992, 0.6738], ["Br", "4a", 0, 0.0479, 0.6827], ["Br", "4a", 0, 0.3004, 0.0369], ["Br", "4a", 0, 0.308, 0.3173], ["Br", "4a", 0, 0.3464, 0.6816], ["Br", "4a", 0, 0.4957, 0.9369]], "relaxed_in": "r²SCAN+rVV10", "starting_structure": "a calculated one from the Alexandria database"}, "ground_state": {"method": "r²SCAN+rVV10", "program": "our DFT code", "energy_above_hull_meV_per_atom": 20, "magnetic_order": "none"}, "notes_on_the_results": {"notes": ["Part of Tl 6p lies far down, among the s bands, which pull its lower mark down to −15.6 eV, and can pull its centre too, which comes out at −5.84 eV, so neither is given as a value.", "The rest of the states lies in shells that aren't named, such as most elements' outer s, or in no orbital, as between the atoms. At the conduction-band bottom it is so large that the named shells are a poor description. Most metals' empty p shells aren't projected on, so their neighbours' counts and shares take in part of that weight."]}, "run_times": {"this_property": ["Our DFT code, r²SCAN+rVV10 single point with density of states (18 atoms, 108 k-points, 784-point k-mesh for the density of states): 87 s on 16 vCPUs (AMD EPYC)."]}}